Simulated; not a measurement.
{"material": "amorphous La₀.₆Zn₀.₄O₁.₃ on GaN", "family": "amorphous insulators on GaN and silicon carbide", "design": {"channel": "GaN", "host": "La", "guest": "Zn", "share": 0.4, "nitrogen": 0}, "what": "one cell of amorphous La₀.₆Zn₀.₄O₁.₃", "formula": "La28Zn19O61", "method": "Quenched from the melt with the learned potential PET-MAD, which also gave the vibrations, and relaxed with its cell in r²SCAN (our DFT code). The gap with vibrations is from one snapshot, so its difference from the gap at rest is noisy. A gap is at Γ. It passes over one filled level for every 20 anions, and up to as many empty ones that are spread over fewer than ten atoms. The optical permittivity is from r²SCAN in VASP.", "check_against_measurements": {"summary": "Barriers for holes were compared with 18 photoemission values from three groups, mostly of simple oxides on GaN. A change of insulator within one group's values was 0.63 eV off, against 1.03 eV for predicting no change, but among the metal oxides alone it was hardly better than predicting no change. Barriers for electrons failed the same check (1.6 eV off, no better than no change), and oxynitrides, the interface's own dipole and the other properties are unchecked.", "properties": {"barrier for holes": {"bar": "missed, with an error in a change of 0.63 eV, where 0.5 was allowed and predicting no change gives 1.03", "least_change_taken_as_resolved": "0.65 eV"}}, "failed": {"barrier for electrons": "an error in a change of 1.63 eV, against a bar of 0.50 and 1.60 for predicting no change"}}, "caveats": ["The hybrid's gaps of these glasses can miss those of real films by about 2 eV either way. Silica's is 9.9 eV against a measured 8.9 (Afanas'ev and Stesmans, 2000), and MgO's barriers on GaN are 2.3 eV for holes and 0.1 for electrons, against a measured 1.2 and 2.8 (Supardan and colleagues, 2019)."], "caution": "Some of these results are doubtful; see the notes after them.", "quench_ps": 14.4, "partly_crystallised": false, "density_g_cm3": 5.977, "optical_permittivity_zz": 4.116, "gap_ev": {"r2scan": 3.145, "hse06": 4.217, "dielectric_dependent_pbe0": 4.885, "dielectric_dependent_pbe0_with_vibrations": 4.627}, "cations": {"La": {"anions_around": 6.464, "median_bond_angstrom": 2.477}, "Zn": {"anions_around": 3.947, "median_bond_angstrom": 1.975}}, "largest_force_left_ev_angstrom": 0.086, "structure_from_learned_potential": {"lattice_angstrom": [[11.999, 0.0, 0.0], [0.0, 11.999, 0.0], [0.0, 0.0, 11.999]], "sites_fractional": [["O", 0.4643, 0.5582, 0.8061], ["O", 0.2453, 0.6176, 0.9756], ["La", 0.8269, 0.8206, 0.0583], ["O", 0.4983, 0.9323, 0.4889], ["O", 0.7732, 0.8956, 0.5076], ["Zn", 0.3816, 0.2851, 0.5207], ["O", 0.4415, 0.5325, 0.0919], ["Zn", 0.3669, 0.6751, 0.8674], ["O", 0.6052, 0.1994, 0.6818], ["La", 0.1806, 0.1947, 0.297], ["O", 0.7692, 0.6638, 0.6113], ["La", 0.0998, 0.7289, 0.9021], ["O", 0.9384, 0.8437, 0.8877], ["Zn", 0.1592, 0.3897, 0.6194], ["O", 0.1566, 0.542, 0.5601], ["Zn", 0.0676, 0.6342, 0.6493], ["O", 0.4836, 0.2622, 0.3963], ["Zn", 0.6897, 0.0904, 0.7685], ["Zn", 0.7861, 0.3592, 0.0425], ["O", 0.774, 0.2069, 0.111], ["O", 0.9817, 0.5952, 0.7799], ["O", 0.9906, 0.7683, 0.6116], ["Zn", 0.5667, 0.2681, 0.986], ["La", 0.6064, 0.4002, 0.7593], ["La", 0.7644, 0.274, 0.2997], ["La", 0.9309, 0.9876, 0.3794], ["O", 0.2275, 0.6933, 0.2981], ["O", 0.9852, 0.1659, 0.2967], ["Zn", 0.895, 0.552, 0.921], ["O", 0.7876, 0.397, 0.6952], ["La", 0.6399, 0.8481, 0.281], ["La", 0.3038, 0.8524, 0.4025], ["Zn", 0.9219, 0.0115, 0.8552], ["La", 0.1981, 0.5106, 0.3716], ["La", 0.3531, 0.5587, 0.6381], ["O", 0.2301, 0.159, 0.7967], ["O", 0.1566, 0.362, 0.9989], ["O", 0.1495, 0.0979, 0.1276], ["O", 0.4024, 0.5145, 0.385], ["La", 0.8023, 0.7794, 0.7724], ["O", 0.2216, 0.2973, 0.4909], ["O", 0.4574, 0.7492, 0.9739], ["La", 0.5837, 0.1122, 0.4835], ["La", 0.3194, 0.4358, 0.9329], ["O", 0.4602, 0.3155, 0.8681], ["O", 0.3919, 0.0364, 0.9829], ["O", 0.8477, 0.0911, 0.7338], ["La", 0.2037, 0.0261, 0.9439], ["La", 0.4478, 0.3939, 0.226], ["O", 0.1777, 0.8414, 0.0808], ["La", 0.0431, 0.7442, 0.2386], ["O", 0.2377, 0.4227, 0.7563], ["O", 0.9145, 0.9334, 0.1936], ["La", 0.1736, 0.1289, 0.6175], ["O", 0.4526, 0.7881, 0.2741], ["O", 0.7097, 0.6883, 0.1593], ["O", 0.4126, 0.9322, 0.754], ["O", 0.6537, 0.4034, 0.9661], ["Zn", 0.3974, 0.9777, 0.6011], ["La", 0.0616, 0.2991, 0.8512], ["O", 0.4998, 0.241, 0.1264], ["Zn", 0.6971, 0.0786, 0.0459], ["O", 0.8852, 0.7436, 0.3523], ["O", 0.8375, 0.3889, 0.4297], ["Zn", 0.8638, 0.7528, 0.5089], ["O", 0.6905, 0.7811, 0.9301], ["La", 0.4641, 0.0627, 0.1736], ["La", 0.8675, 0.2747, 0.5804], ["O", 0.7568, 0.5886, 0.8478], ["Zn", 0.1838, 0.9563, 0.1976], ["Zn", 0.4781, 0.6559, 0.3829], ["O", 0.6114, 0.0463, 0.3068], ["O", 0.4164, 0.7136, 0.532], ["La", 0.5965, 0.7896, 0.5776], ["O", 0.3068, 0.0259, 0.2913], ["La", 0.4317, 0.147, 0.7934], ["La", 0.5467, 0.9105, 0.9103], ["O", 0.0045, 0.0264, 0.5628], ["La", 0.0302, 0.453, 0.1203], ["O", 0.4813, 0.4079, 0.5928], ["La", 0.787, 0.5639, 0.3202], ["O", 0.615, 0.9448, 0.1012], ["O", 0.2518, 0.6964, 0.7511], ["O", 0.6103, 0.1204, 0.9118], ["O", 0.7853, 0.1356, 0.4703], ["La", 0.3405, 0.704, 0.1267], ["O", 0.3783, 0.1381, 0.5965], ["O", 0.9746, 0.6407, 0.042], ["Zn", 0.8302, 0.0121, 0.5989], ["O", 0.2375, 0.9272, 0.5769], ["O", 0.6293, 0.4331, 0.3165], ["O", 0.6333, 0.6948, 0.4072], ["O", 0.1097, 0.9046, 0.3365], ["Zn", 0.8346, 0.5449, 0.7012], ["O", 0.1387, 0.9099, 0.7922], ["O", 0.9234, 0.3967, 0.9592], ["La", 0.9494, 0.1056, 0.1022], ["O", 0.8413, 0.4222, 0.186], ["O", 0.6623, 0.9203, 0.7335], ["La", 0.6142, 0.6076, 0.9977], ["O", 0.0318, 0.5553, 0.2825], ["O", 0.0479, 0.2798, 0.6536], ["O", 0.0259, 0.1196, 0.9197], ["Zn", 0.2768, 0.8509, 0.7262], ["O", 0.2301, 0.3681, 0.2414], ["Zn", 0.0724, 0.8993, 0.6386], ["Zn", 0.5445, 0.4215, 0.4488], ["O", 0.8244, 0.0034, 0.9865]]}, "structure_after_r2scan": {"lattice_angstrom": [[11.901, 0.327, 0.182], [0.327, 11.681, 0.476], [0.182, 0.476, 12.238]], "sites_fractional": [["O", 0.5041, 0.5983, 0.7407], ["O", 0.2912, 0.6467, 0.9475], ["La", 0.8324, 0.8489, 0.0409], ["O", 0.4803, 0.9072, 0.518], ["O", 0.7374, 0.8697, 0.5938], ["Zn", 0.3612, 0.2604, 0.4812], ["O", 0.446, 0.5464, 0.1128], ["Zn", 0.422, 0.6868, 0.851], ["O", 0.6477, 0.2822, 0.7009], ["La", 0.1813, 0.2051, 0.2783], ["O", 0.7705, 0.6282, 0.6081], ["La", 0.1065, 0.6959, 0.8941], ["O", 0.9415, 0.8479, 0.8719], ["Zn", 0.1488, 0.3611, 0.5813], ["O", 0.1536, 0.5256, 0.5452], ["Zn", 0.0791, 0.6295, 0.6391], ["O", 0.4869, 0.243, 0.3779], ["Zn", 0.6776, 0.1316, 0.7806], ["Zn", 0.7767, 0.3595, 0.0697], ["O", 0.7536, 0.2056, 0.1407], ["O", 0.989, 0.5747, 0.7827], ["O", 0.9744, 0.7578, 0.6134], ["Zn", 0.5341, 0.283, 0.9834], ["La", 0.641, 0.4408, 0.7979], ["La", 0.7932, 0.2658, 0.3233], ["La", 0.9367, 0.992, 0.3716], ["O", 0.2293, 0.7001, 0.2877], ["O", 0.9823, 0.1799, 0.2771], ["Zn", 0.8979, 0.5361, 0.9245], ["O", 0.8563, 0.3817, 0.7536], ["La", 0.6564, 0.8323, 0.283], ["La", 0.3078, 0.8516, 0.4129], ["Zn", 0.9368, 0.0218, 0.8432], ["La", 0.2114, 0.5116, 0.3562], ["La", 0.3358, 0.5279, 0.6557], ["O", 0.3086, 0.0917, 0.8068], ["O", 0.1351, 0.4628, 0.9571], ["O", 0.151, 0.1099, 0.1096], ["O", 0.416, 0.4941, 0.3553], ["La", 0.8141, 0.7695, 0.7655], ["O", 0.2086, 0.2997, 0.4424], ["O", 0.4952, 0.7445, 0.9744], ["La", 0.5737, 0.0802, 0.483], ["La", 0.3166, 0.4459, 0.007], ["O", 0.4496, 0.3767, 0.8673], ["O", 0.3819, 0.9544, 0.0443], ["O", 0.8254, 0.0771, 0.7345], ["La", 0.208, 0.0058, 0.9453], ["La", 0.5128, 0.3904, 0.2208], ["O", 0.166, 0.843, 0.0865], ["La", 0.0431, 0.7601, 0.2363], ["O", 0.2403, 0.349, 0.7191], ["O", 0.9256, 0.9486, 0.179], ["La", 0.1765, 0.0962, 0.6611], ["O", 0.4598, 0.7893, 0.2732], ["O", 0.7326, 0.7004, 0.1624], ["O", 0.4158, 0.8392, 0.7614], ["O", 0.6367, 0.4106, 0.0046], ["Zn", 0.4306, 0.9745, 0.6584], ["La", 0.0521, 0.3406, 0.8289], ["O", 0.4348, 0.2596, 0.1099], ["Zn", 0.6992, 0.0957, 0.0462], ["O", 0.8644, 0.7895, 0.3665], ["O", 0.8602, 0.3811, 0.4513], ["Zn", 0.8424, 0.756, 0.5186], ["O", 0.7012, 0.818, 0.909], ["La", 0.4677, 0.0594, 0.1778], ["La", 0.8514, 0.2608, 0.6128], ["O", 0.7561, 0.5874, 0.8626], ["Zn", 0.1882, 0.9649, 0.1941], ["Zn", 0.4758, 0.6415, 0.3708], ["O", 0.6035, 0.0197, 0.317], ["O", 0.3962, 0.6735, 0.5154], ["La", 0.5681, 0.7329, 0.5871], ["O", 0.3057, 0.0298, 0.2852], ["La", 0.4306, 0.2311, 0.7399], ["La", 0.533, 0.9347, 0.9102], ["O", 0.9838, 0.0177, 0.5581], ["La", 0.0179, 0.4634, 0.1301], ["O", 0.439, 0.3705, 0.5772], ["La", 0.803, 0.5536, 0.3536], ["O", 0.6317, 0.9514, 0.0975], ["O", 0.2081, 0.6726, 0.7219], ["O", 0.5942, 0.1434, 0.9251], ["O", 0.7736, 0.1236, 0.4779], ["La", 0.3537, 0.7438, 0.1179], ["O", 0.3637, 0.1237, 0.5845], ["O", 0.9632, 0.6398, 0.0294], ["Zn", 0.822, 0.0037, 0.5993], ["O", 0.2179, 0.912, 0.571], ["O", 0.6518, 0.4198, 0.3534], ["O", 0.6312, 0.6703, 0.4142], ["O", 0.1103, 0.9124, 0.3333], ["Zn", 0.8678, 0.5305, 0.6906], ["O", 0.1414, 0.9158, 0.78], ["O", 0.9201, 0.3702, 0.9881], ["La", 0.9531, 0.1335, 0.0821], ["O", 0.8295, 0.4328, 0.2006], ["O", 0.5555, 0.0486, 0.7205], ["La", 0.6392, 0.6252, 0.0261], ["O", 0.0185, 0.5681, 0.2871], ["O", 0.0439, 0.2574, 0.6495], ["O", 0.0476, 0.1339, 0.8835], ["Zn", 0.2668, 0.825, 0.7071], ["O", 0.2018, 0.3924, 0.1976], ["Zn", 0.0628, 0.8847, 0.6288], ["Zn", 0.5342, 0.4008, 0.4572], ["O", 0.8373, 0.0431, 0.9742]]}, "notes_on_the_results": {"known_limit": "Against 12 measured cases on GaN and SiC, ten of this method's conduction edges were within about 0.8 eV, as often high as low. MgO's was about 3 eV too low, and that of an oxide of Al and Ti 1.5 eV too high. So a change in the barrier for electrons between insulators was no better than predicting none. "}, "run_times": ["r²SCAN and HSE06 on the channel's crystal in our DFT code (4 atoms): 11 s on 16 vCPUs (Intel Xeon).", "melt, quench and vibrations of the glass with PET-MAD, 6 runs (108 atoms): 960 to 1,277 s each on 4 vCPUs (Intel Xeon).", "r²SCAN relaxation of the glass in our DFT code, 6 runs (108 atoms): 142 to 634 s each on 16 vCPUs (AMD EPYC).", "levels of the glass in our DFT code, once with HSE06 and twice with dielectric-dependent PBE0, 6 runs (108 atoms): 348 to 656 s each on 16 vCPUs (AMD EPYC, Intel Xeon).", "melt and quench of the insulator on the channel with PET-MAD, 10 runs (285 atoms): 551 to 1,093 s each on 16 vCPUs (Intel Xeon).", "r²SCAN relaxation of the stack in our DFT code, 10 runs (375 atoms): 330 to 702 s each on 16 vCPUs (AMD EPYC, Intel Xeon)."]}